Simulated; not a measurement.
{"formula": "AgPdInF6", "space_group": "P4_2nm", "property": "lattice thermal conductivity", "of": {"temperature_K": 300}, "method": {"name": "harmonic phonons by finite displacements in r²SCAN", "program": "Our DFT code for the forces and phonopy 4.13 for the interpolation, with our own scripts for the force constants and sums", "known_error": "In our tests of r²SCAN, 11 of 136 crystals with a measured structure had an imaginary mode, and in 7 crystals whose lowest mode was at 20i to 73i cm⁻¹, VASP's lay within 9 cm⁻¹ of it."}, "notes": ["Its magnetic state has less symmetry than its space group, as has any distortion that comes with it, which can split modes, and where it makes two kinds of one named point, the softer is listed.", "The remaining notes are on the crystal's structure and ground state.", "r²SCAN can choose the wrong magnetic order, or give one to a crystal that really has none."], "caution": "Some of these results are doubtful; see the notes after them.", "structure": {"cell": {"a": 5.144, "c": 10.277}, "sites": [["Ag", "2a", 0, 0, 0], ["Pd", "2a", 0, 0, 0.331], ["In", "2a", 0, 0, 0.6668], ["F", "4c", 0.1777, 0.1777, 0.5052], ["F", "4c", 0.2021, 0.2021, 0.8112], ["F", "4c", 0.2142, 0.2142, 0.1801]], "relaxed_in": "r²SCAN", "starting_structure": "a calculated one from the Alexandria database"}, "values": {"conductivity_W_per_m_K": null}, "ground_state": {"method": "r²SCAN", "program": "our DFT code", "energy_above_hull_meV_per_atom": 41, "magnetic_order": "antiferromagnetic"}, "notes_on_the_results": {"notes": ["No conductivity was calculated, since the Boltzmann equation needs every phonon to be real.", "There are imaginary modes at 1 of the 8 wavevectors that were calculated. The lowest calculated mode is 23i cm⁻¹ at Γ. It has 100% of its kinetic energy on F, and moves the atoms mostly perpendicular to c. F moves furthest. So the crystal would probably distort at 0 K, unless zero-point motion prevents it. Heat can make such a structure stable, which harmonic phonons can't show.", "The remaining notes are on the crystal's structure and ground state.", "Without a U, the gap in r²SCAN of a compound with moments on an open d shell can be several times too narrow."]}, "run_times": {"this_property": ["Our DFT code, r²SCAN single point, 245 runs (spin-polarised): from 18 s (36 atoms, 48 k-points) to 4.1 min (72 atoms, 24 k-points) on 16 vCPUs, summing to 5.6 h.", "Our DFT code, PBEsol+U single point, 2 runs (36 atoms, spin-polarised): 23 s (72 k-points) and 26 s (24 k-points) on 16 vCPUs.", "Our DFT code, PBEsol+U relaxation (36 atoms, 24 k-points, spin-polarised, 5 steps): 14 s on 16 vCPUs (AMD EPYC).", "Our DFT code, PBEsol+U single point with band energies, 4 runs (36 atoms, 72 k-points, spin-polarised): from 50 s (bands at 69 k-points) to 1.7 min (bands at 30 k-points) on 16 vCPUs, summing to 4.5 min.", "Our DFT code, PBEsol+U DFPT permittivity and Born charges with their ground state (36 atoms, 54 k-points, further k-points of its own for the field's response, spin-polarised): 4.3 min on 16 vCPUs (Intel Xeon).", "phonopy, phonon spectrum and thermal properties from given force constants (18 atoms): 4 s on 4 vCPUs (AMD EPYC).", "phonopy, phonon density of states from given force constants (18 atoms): 2 s on 4 vCPUs (AMD EPYC).", "Together these used 93 vCPU-hours."]}}